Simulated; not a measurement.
{"formula": "AgAuCr2Se4", "space_group": "P-6m2", "property": "magnetic ordering temperature, exchange couplings and magnons", "method": {"name": "r²SCAN fit to collinear orders' energies, with a classical Monte Carlo", "program": "The DFT code and UppASD 6.0.2", "known_error": "On insulators in our tests, it came within a quarter of the measured ordering temperature for 8 of 17, and was mostly too high."}, "notes": ["The couplings are from the energies of collinear orders, with the relaxed crystal held. 13 runs were made, in cells of up to 32 atoms. The k-meshes have 24 to 128 points.", "The magnons are from linear spin-wave theory without anisotropy.", "The Curie–Weiss temperature is much rougher than an ordering temperature, and can have the wrong sign where couplings compete.", "A coupling's neighbours are the number of such pairs that an atom of its first site has, on average.", "With the same couplings, quantum spins S would have mean-field and Curie–Weiss temperatures (S + 1)/S times as large as these classical ones.", "For Cr, Mn, Fe and Ni, r²SCAN's couplings are about 1.2 to 2.2 times too strong (judging by Alaei et al., arXiv:2504.15764). Classical spins order too low, which partly hides that in the temperature.", "The values leave out spin–orbit coupling.", "The remaining notes are on the crystal's structure and ground state.", "With spin–orbit coupling a gap in r²SCAN is usually too narrow, so it needn't be nearer the real one than the gap without.", "r²SCAN can choose the wrong magnetic order, or give one to a crystal that really has none."], "caution": "Some of these results are doubtful; see the notes after them.", "values": {"neel_temperature_K": 118, "mean_field_temperature_K": 208, "curie_weiss_temperature_K": 169, "model_keeps_the_order": true, "magnon_bandwidth_meV": 55, "fastest_magnon_speed_km_per_s": 3.4, "slowest_magnon_speed_km_per_s": 2.7, "mean_spins_with_what_they_induce_μB": {"Cr": 3.0}, "chief_couplings": [{"pair": "Cr–Cr", "distance_Å": 3.72, "neighbours": 6, "spins": "parallel", "J_meV": 9.7}, {"pair": "Cr–Cr", "distance_Å": 7.44, "neighbours": 6, "spins": "parallel", "J_meV": -1.6}, {"pair": "Cr–Cr", "distance_Å": 7.48, "neighbours": 1, "spins": "opposed", "J_meV": -3.9}, {"pair": "Cr–Cr", "distance_Å": 7.64, "neighbours": 1, "spins": "opposed", "J_meV": -1.3}]}, "structure": {"cell": {"a": 3.72, "c": 15.119}, "sites": [["Ag", "1a", 0, 0, 0], ["Au", "1d", "1/3", "2/3", 0.5], ["Cr", "2i", "2/3", "1/3", 0.2526], ["Se", "2g", 0, 0, 0.1638], ["Se", "2h", "1/3", "2/3", 0.3403]], "relaxed_in": "r²SCAN", "starting_structure": "a calculated one from the Open Quantum Materials Database"}, "ground_state": {"method": "r²SCAN", "program": "dft", "energy_above_hull_meV_per_atom": 10, "magnetic_order": "antiferromagnetic"}, "notes_on_the_results": {"notes": ["They are fitted to E = −Σ J e·e over pairs of unit vectors, so a positive J favours parallel spins. There are 5 couplings, out to 7.6 Å, which take in those of longer bonds. Of the couplings, 1 is too small to tell from none, and taken as none. The fit misses the energies by 0.49 meV per spin, where those energies span 43 meV per spin. So large a misfit could hide weak couplings that matter, so the results are rough.", "All of one atom's couplings add up to: Cr +53.9 meV. In such a sum each counts as positive where it favours this order. In the model, parallel spins lie 5.1 meV per spin above this order, with the structure held.", "In the model this order is stable against every small turn, so no spiral, canting or other order lies lower.", "The remaining notes are on the crystal's structure and ground state.", "Without a U, the gap in r²SCAN of a compound with moments on an open d shell can be several times too narrow."]}, "run_times": {"this_property": ["r²SCAN single point, 7 runs (spin-polarised): from 22 s (8 atoms, 128 k-points) to 80 s (16 atoms, 64 k-points) on 4 vCPUs (AMD EPYC), summing to 6.3 min.", "r²SCAN single point, 6 runs (32 atoms, spin-polarised): from 26 s to 62 s (both of those: 32 k-points) on 16 vCPUs (AMD EPYC), summing to 4.5 min.", "UppASD, classical Heisenberg Monte Carlo temperature scan with the model's ground state and spin waves (2 spins and 14 couplings per cell, supercells of some thousands of spins): 14 s on 16 vCPUs (Intel Xeon).", "Together these used 1.7 vCPU-hours."]}}